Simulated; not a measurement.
{"formula": "ScGaGe", "space_group": "Cmcm", "property": "relaxed structure and formation energy", "method": {"name": "r²SCAN", "program": "dft", "known_error": "On alloys and other crystals with few anions or none in our tests, it missed measured formation enthalpies by 0.05 eV per atom and volumes by 1.5% on average. Its competing phases and elements may have used any of our builds. Put on one zero, their energies agreed within 0.13 meV per atom in nine of ten, but about one magnetic run in fifty ended in another state."}, "notes": ["A learned potential took the relaxation's first steps, and DFT finished it. No distortion of lower symmetry was looked for, except any that an order of spins or orbitals brings, so the crystal may be unstable against one.", "The hull is built from a list of measured and predicted phases of these elements, in the same method. Most of those were relaxed by a learned potential and then loosely by DFT, which in a few left the potential's cell as it was.", "In our tests the cohesive energies of 22 transition metals missed by 0.4 eV per atom on average, and a compound carries its elements' errors in proportion.", "The states at the Fermi level are averaged over about 0.1 eV.", "The formation energy is relative to hcp Sc (ferromagnetic in r²SCAN, unlike the real metal; the moments lower that metal by about 40 meV per Sc atom), α-Ga and diamond Ge."], "structure": {"cell": {"a": 3.96, "b": 14.472, "c": 3.807}, "sites": [["Sc", "4c", 0, 0.0923, 0.25], ["Ga", "4c", 0, 0.7435, 0.25], ["Ge", "4c", 0, 0.4337, 0.25]], "relaxed_in": "r²SCAN", "before_relaxation": {"source": "a calculated one from the Alexandria database", "space_group": "Cmcm", "cell": {"a": 4.044, "b": 14.61, "c": 3.764}, "sites": [["Sc", "4c", 0, 0.0915, 0.25], ["Ga", "4c", 0, 0.7438, 0.25], ["Ge", "4c", 0, 0.4338, 0.25]]}}, "values": {"formation_energy_eV_per_atom": -0.558, "energy_above_hull_meV_per_atom": 68, "cohesive_energy_eV_per_atom": 4.14, "band_gap_eV": 0.0, "states_at_fermi_level_per_eV_per_atom": 0.51, "unenhanced_sommerfeld_coefficient_mJ_per_K2_per_mol_of_atoms": 1.19, "density_g_per_cm3": 5.7, "volume_Å3_per_atom": 18.18, "magnetic_order": "none", "dimensions_of_bonding": 3, "is_polar": false, "nearest_neighbours_Å": {"Ge–Ge": 2.7, "Ga–Ga": 2.75, "Sc–Ge": 2.77}, "neighbours": {"Sc": "6 Ge (4 at 2.77 and 2 at 3.03 Å), 4 Ga (2 at 2.95 and 2 at 3.04 Å) and 2 Sc at 3.28 Å [distorted cuboctahedron]", "Ga": "4 Ga at 2.75 Å, 4 Sc (2 at 2.95 and 2 at 3.04 Å) and 2 Ge at 3.19 Å", "Ge": "2 Ge at 2.70 Å, 6 Sc (4 at 2.77 and 2 at 3.03 Å) and 2 Ga at 3.19 Å"}, "lowest_mixture_of_other_formulas": [{"formula": "ScGa3", "space_group": "Pm-3m", "share_of_atoms": 0.444, "formation_energy_eV_per_atom": -0.513, "structure_is_from": "the Materials Project"}, {"formula": "ScGe", "space_group": "Cmcm", "share_of_atoms": 0.444, "formation_energy_eV_per_atom": -0.895, "structure_is_from": "the Materials Project"}, {"formula": "Ge", "share_of_atoms": 0.111}], "energy_above_that_mixture_meV_per_atom": 68}, "notes_on_the_results": {"notes": ["Another structure of this formula, one built by analogy with a form of ScAlGe, in space group Cmcm too but with its atoms arranged differently, lies 7 meV per atom below the crystal. That structure has a formation energy of −0.565 eV per atom and 18.1 Å³ per atom, and is listed with 6 atoms in its primitive cell. On its own mesh of k-points, that structure's gap is zero in r²SCAN.", "No lower state came from starting with parallel or opposed spins."]}, "run_times": {"relaxation_and_ground_state": ["The learned potential PET-MAD, first guess at the structure, which DFT may not use (6 atoms): 10 s on 4 vCPUs (Intel Xeon).", "r²SCAN single point, 9 runs: from 7 s (6 atoms, 320 k-points, light settings) to 28 s (12 atoms, 160 k-points, spin-polarised, light settings) on 4 vCPUs (Intel Xeon), summing to 1.9 min.", "r²SCAN single point, 3 runs (12 atoms, spin-polarised, light settings): from 10 s (160 k-points) to 20 s (168 k-points) on 16 vCPUs (Intel Xeon), summing to 41 s.", "r²SCAN relaxation (6 atoms, 384 k-points, 6 steps): 32 s on 4 vCPUs (Intel Xeon).", "r²SCAN relaxation (6 atoms, 880 k-points, 5 steps): 11 s on 16 vCPUs (AMD EPYC).", "r²SCAN single point with band energies (6 atoms, 400 k-points, bands at 330 k-points): 6 s on 16 vCPUs (AMD EPYC).", "Together these used 26 vCPU-minutes."]}}